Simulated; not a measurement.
{"formula": "BaCuInP2", "space_group": "C2/m", "property": "relaxed structure and formation energy", "method": {"name": "r²SCAN", "program": "dft", "known_error": "On compounds other than oxides and halides in our tests, it missed measured formation enthalpies by 0.06 eV per atom and volumes by 1.6% on average. Its competing phases and elements may have used any of our builds. Put on one zero, their energies agreed within 0.13 meV per atom in nine of ten, but about one magnetic run in fifty ended in another state."}, "notes": ["A learned potential took the relaxation's first steps, and DFT finished it. No distortion of lower symmetry was looked for, except any that an order of spins or orbitals brings, so the crystal may be unstable against one.", "The hull is built from a list of measured and predicted phases of these elements, in the same method. Most of those were relaxed by a learned potential and then loosely by DFT, which in a few left the potential's cell as it was.", "In our tests the cohesive energies of 22 transition metals missed by 0.4 eV per atom on average, and a compound carries its elements' errors in proportion.", "A label such as P1 counts that element's sites, in the structure's order.", "Our list of phases has no other structure of this formula, so none was compared."], "caution": "Some of these results are doubtful; see the notes after them.", "values": {"formation_energy_eV_per_atom": -0.653, "energy_above_hull_meV_per_atom": 63, "cohesive_energy_eV_per_atom": 3.67, "band_gap_eV": 0.45, "gap_is_direct": false, "least_direct_gap_eV": 0.6, "density_g_per_cm3": 5.13, "volume_Å3_per_atom": 24.43, "magnetic_order": "none", "dimensions_of_bonding": 3, "is_polar": false, "nearest_neighbours_Å": {"Cu–P": 2.42, "In–P": 2.56, "Ba–P": 3.16}, "neighbours": {"Ba": "6 P at 3.16 to 3.77 Å, 3 Cu (1 at 3.50 and 2 at 3.55 Å) and 1 In at 3.68 Å [1 more P at 3.97 Å]", "Cu": "4 P (2 at 2.42, 1 at 2.47 and 1 at 2.50 Å) and 2 In at 2.88 Å [CuP₄, with angles of 94, 112, 116 and 120°]", "In": "4 P (1 at 2.56, 2 at 2.58 and 1 at 2.69 Å) and 2 Cu at 2.88 Å [InP₄, with angles of 98, 104, 108 and 120°]", "P1": "1 Cu at 2.50 Å, 2 In at 2.58 Å and 4 Ba (1 at 3.24, 2 at 3.41 and 1 at 3.77 Å)", "P2": "3 Cu (2 at 2.42 and 1 at 2.47 Å), 2 In at 2.56 and 2.69 Å and 2 Ba at 3.16 Å"}, "shortest_distances_of_other_pairs_Å": {"Cu–Cu": 3.32, "In–In": 3.45}, "lowest_mixture_of_other_formulas": [{"formula": "BaIn2P2", "space_group": "P2_1/m", "share_of_atoms": 0.5, "formation_energy_eV_per_atom": -0.771, "structure_is_from": "the Materials Project"}, {"formula": "Ba2Cu3P4", "space_group": "Ibam", "share_of_atoms": 0.36, "formation_energy_eV_per_atom": -0.73, "structure_is_from": "the Materials Project"}, {"formula": "BaCu4P2", "space_group": "Cmmm", "share_of_atoms": 0.14, "formation_energy_eV_per_atom": -0.491, "structure_is_from": "OQMD"}], "energy_above_that_mixture_meV_per_atom": 63}, "structure": {"cell": {"a": 12.909, "b": 4.181, "c": 9.153, "beta": 98.58}, "sites": [["Ba", "4i", 0.164, 0, 0.1852], ["Cu", "4i", 0.1696, 0, 0.5686], ["In", "4i", 0.4481, 0, 0.315], ["P", "4i", 0.1292, 0, 0.8271], ["P", "4i", 0.3601, 0, 0.5631]], "relaxed_in": "r²SCAN", "before_relaxation": {"source": "a calculated one from the Alexandria database", "space_group": "C2/m", "cell": {"a": 13.043, "b": 4.218, "c": 9.177, "beta": 98.91}, "sites": [["Ba", "4i", 0.1659, 0, 0.1872], ["Cu", "4i", 0.1687, 0, 0.5704], ["In", "4i", 0.4499, 0, 0.313], ["P", "4i", 0.1296, 0, 0.8287], ["P", "4i", 0.3587, 0, 0.5613]]}}, "notes_on_the_results": {"notes": ["With a gap as narrow as this crystal's, r²SCAN can put the wrong valley lowest, as it does in Ge.", "In a separate calculation of its elastic constants at 0 K, a strain lowered the structure's energy, so it came out mechanically unstable. These values are for it undistorted.", "Through its 6 P, Ba shares edges with 5 Ba, 3 Cu and 3 In, and corners with 4 Ba (Ba–P–Ba 142°), 4 Cu and 6 In. Through its 4 P, Cu shares edges with 3 Ba, 2 Cu and 2 In, and corners with 4 Ba, 2 Cu (Cu–P–Cu 120°) and 4 In. Through its 4 P, In shares edges with 3 Ba, 2 Cu and 1 In, and corners with 6 Ba, 4 Cu and 2 In (In–P–In 108°).", "The formation energy is relative to bcc Ba, fcc Cu, tetragonal In and black P (measured enthalpies usually start from red P or else from white P, which lies higher).", "No moments survive from a start with parallel spins.", "The band gap is indirect, from the zone-boundary point k = (0, 0, 0.5) to a point near k = (0.84, 0, 0.24). The least direct gap lies at Γ. Here k is in the reciprocal axes of the conventional cell.", "In r²SCAN, a gap as narrow as this crystal's is often half the real one, or less."]}, "run_times": {"relaxation_and_ground_state": ["The learned potential PET-MAD, first guess at the structure, which DFT may not use (10 atoms): 15 s on 4 vCPUs (Intel Xeon).", "r²SCAN single point, 3 runs (10 atoms): from 14 s (48 k-points, spin-polarised) to 18 s (192 k-points) on 4 vCPUs (AMD EPYC), summing to 46 s.", "r²SCAN relaxation (10 atoms, 96 k-points, 6 steps): 11 s on 16 vCPUs (AMD EPYC).", "r²SCAN single point with band energies (10 atoms, 108 k-points, bands at 139 k-points): 12 s on 16 vCPUs (AMD EPYC).", "r²SCAN single point with band energies, 2 runs (10 atoms, 108 k-points): 16 s (bands at 20 k-points) and 19 s (bands at 27 k-points) on 4 vCPUs (AMD EPYC).", "Together these used 13 vCPU-minutes."]}}